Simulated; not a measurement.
{"formula": "YAgAuSi2", "space_group": "I-4m2", "property": "electric field gradients and quadrupole couplings", "method": {"name": "r²SCAN", "program": "dft", "known_error": "These runs use's own PAW data, which differ from the ground state's."}, "notes": ["The gradients are for atoms at rest. Vzz is the tensor's principal value of largest size. A coupling is the size of eQVzz/h, for the isotope's tabulated quadrupole moment Q (Stone, IAEA, INDC(NDS)-0833, 2021).", "Spin–orbit coupling is left out, which can move the gradients at and beside Au. In our tests it moved some heavy elements' by next to nothing, and Bi's in Bi₂Se₃ by over half."], "caution": "Some of these results are doubtful; see the notes after them.", "values": {"sites": {"Y": {"Vzz_1e21_V_per_m2": 1.2, "asymmetry": 0.0}, "Ag": {"Vzz_1e21_V_per_m2": -3.06, "asymmetry": 0.0}, "Au": {"Vzz_1e21_V_per_m2": -10.8, "asymmetry": 0.0, "Vzz_axis": "along c", "isotope": "197Au", "quadrupole_coupling_size_MHz": 142, "highest_NQR_line_MHz": 71.1}, "Si": {"Vzz_1e21_V_per_m2": -0.8, "asymmetry": 0.27}}}, "structure": {"cell": {"a": 4.177, "c": 10.484}, "sites": [["Y", "2a", 0, 0, 0], ["Ag", "2c", 0, 0.5, 0.25], ["Au", "2d", 0, 0.5, 0.75], ["Si", "4e", 0, 0, 0.3911]], "relaxed_in": "r²SCAN", "starting_structure": "a calculated one from the Open Quantum Materials Database"}, "ground_state": {"method": "r²SCAN", "program": "dft", "energy_above_hull_meV_per_atom": 31, "magnetic_order": "none"}, "notes_on_the_results": {"notes": ["By Löwdin's projections in the DFT code, Au's d orbitals hold 9.59 electrons, and dxy + dx²−y² − (dxz + dyz)/2 − dz² is +0.04, with z along the axis of Vzz. These counts move charge from anions to cations, so they compare only between sites with like neighbours, and to about 0.03 electron. A positive imbalance makes Vzz more positive, but uneven p orbitals, which aren't counted, often outweigh it.", "The gradient at Au is less sure than the known error says. Those of linear gold(I) were 11 to 38% too small, and those of square-planar gold(III) up to 1.9 mm/s off, most of all where the measured one is near zero.", "At Y, Ag and Si, a coarser mesh of k-points may change the gradient by up to a quarter, or by 0.04 × 10²¹ V/m² where it is small."]}, "run_times": {"this_property": ["r²SCAN single point with electric field gradients (5 atoms, 4,608 k-points): 81 s on 4 vCPUs (Intel Xeon).", "r²SCAN single point with electric field gradients on a coarser k-mesh as a check (5 atoms, 2,025 k-points): 18 s on 4 vCPUs (Intel Xeon).", "r²SCAN single point (5 atoms, 972 k-points): 13 s on 4 vCPUs (AMD EPYC).", "Together these used 7.5 vCPU-minutes."]}}